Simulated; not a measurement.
{"material": "amorphous Ni₄₈Zr₂₇P₂₅", "family": "amorphous metals", "design": {"base": "Ni", "second": "P", "second_percent": 25, "third": "Zr", "third_percent": 27, "fourth": null, "fourth_percent": 0}, "nominal_atomic_percent": {"Ni": 48.0, "P": 25.0, "Zr": 27.0}, "method": "One cell of this glass, which learned potentials quenched from the melt and DFT then relaxed. One cell's values scatter about the glass's. So fast a quench leaves more disorder than a real glass has, and the composition may really crystallise or unmix. VASP then calculated the cells in r²SCAN at one k-point, without spin. A cell counts as relaxed if no force is over 0.15 eV/Å. For the moduli, our DFT code relaxed the atoms of this cell further, to a tolerance of 0.01 eV/Å, in r²SCAN at one k-point, at VASP's volume and with spin treated as in VASP. No atom moved by more than 0.02 Å. Our DFT code then relaxed the atoms again under each of six strains, at ±1%. A cell gives no moduli if an atom then moves by over 0.15 Å. One k-point is coarse for a metal, so a finer mesh could move the moduli either way. The moduli are Voigt's averages, an upper bound. Neighbours are counted within the mean of their solid-angle shells (but within 0.4 Å of the sum of their covalent radii for a pair of B or P with B, Si, P or Ge), and their means are over the atoms. The mean bond length averages each kind of bond's median. The formation energy is from the elements' crystals and molecules, whose runs had their own cutoff and k-meshes, with no correction.", "check_against_measurements": {"summary": "Against measurements on amorphous metals, this method's mean error, and its root-mean-square error in a change, were: density 3% high and 9% (31 cases); Young's modulus 9% low and 17% (58 cases, and 2 with no value). Over amorphous materials of all sorts, they were 1% high and 2% for 50 bond lengths, and 1% high and 13% for 53 coordination numbers. No formation energy or thermal conductivity was compared. Magnetisations were compared almost only for alloys rich in Fe, Co and Ni. The spins start parallel, so a dilute alloy can keep a moment here and really be no ferromagnet, as Co₄₅Y₅₅ did, with 0.12 T. Moduli for which DFT relaxed the atoms under strain, as here, weren't compared with measurements. In those that were, a learned potential proposed how the atoms shift, which relaxes them less fully, and so gives stiffer values. So this record's method is probably further below measured moduli, on average, than that comparison shows.", "properties": {"density": {"bar": "missed, with an error in a change of 9%, against a bar of 5.5% and 80% for predicting no change", "least_change_taken_as_resolved": "10%"}, "Young's modulus": {"bar": "unchecked", "least_change_taken_as_resolved": "22%"}}}, "atoms_in_the_cell": {"Ni": 46, "P": 24, "Zr": 26}, "density_g_per_cm3": 7.168, "youngs_modulus_gpa": 141.636, "mean_coordination": 11.208, "mean_bond_length_angstrom": 2.672, "formation_energy_ev_per_atom": -0.763, "bulk_modulus_gpa": 165.865, "shear_modulus_gpa": 52.161, "failures": [], "structure_from_the_learned_potential": {"cubic_cell_side_angstrom": 11.044, "positions_angstrom": {"Ni": [[9.21, 9.369, 3.183], [6.683, 8.354, 8.83], [6.802, 8.428, 3.448], [7.191, 4.527, 8.875], [9.635, 5.457, 4.102], [2.62, 2.477, 1.511], [1.375, 10.804, 7.369], [3.202, 2.904, 5.968], [8.693, 7.107, 7.369], [2.335, 7.029, 8.743], [9.779, 1.394, 9.851], [10.442, 7.561, 2.228], [8.776, 5.589, 1.708], [0.621, 9.767, 4.733], [1.671, 4.537, 2.94], [2.945, 8.577, 3.028], [5.947, 0.174, 6.222], [9.692, 5.043, 8.316], [3.15, 9.64, 8.504], [5.105, 1.523, 1.509], [5.063, 9.953, 4.075], [7.532, 10.82, 4.294], [0.922, 5.795, 7.242], [5.856, 2.595, 5.299], [0.216, 1.953, 0.936], [2.165, 9.708, 0.749], [4.015, 0.954, 5.033], [10.34, 3.404, 2.807], [3.377, 4.854, 0.917], [0.994, 9.124, 9.64], [2.744, 5.156, 5.259], [3.892, 2.753, 10.485], [8.25, 8.108, 1.33], [9.173, 8.904, 8.943], [10.739, 7.079, 9.184], [4.695, 7.572, 7.461], [7.927, 1.437, 5.89], [6.669, 2.388, 7.671], [9.568, 7.86, 5.069], [6.113, 7.97, 0.262], [1.558, 1.093, 5.14], [0.022, 3.108, 8.253], [7.166, 4.591, 0.295], [0.694, 5.113, 9.679], [7.332, 6.483, 5.078], [3.879, 7.398, 1.014]], "P": [[7.703, 9.332, 10.562], [3.051, 8.354, 10.258], [5.073, 8.886, 2.122], [5.231, 9.782, 7.806], [3.166, 6.117, 2.741], [5.156, 3.456, 8.887], [8.441, 7.115, 3.259], [9.092, 1.374, 0.961], [2.793, 6.902, 6.574], [5.285, 3.686, 1.031], [1.306, 2.332, 3.222], [1.65, 1.984, 7.246], [10.882, 5.416, 2.19], [10.511, 10.6, 8.804], [3.339, 0.666, 0.516], [6.292, 4.654, 4.373], [6.663, 6.434, 7.721], [9.396, 10.053, 5.301], [10.144, 6.019, 6.155], [9.316, 2.658, 4.634], [0.752, 9.262, 2.514], [8.784, 2.853, 8.527], [1.675, 3.608, 10.905], [5.708, 1.041, 3.628]], "Zr": [[1.529, 1.003, 9.798], [0.19, 8.483, 7.136], [6.05, 6.033, 2.098], [8.355, 6.636, 10.169], [7.16, 10.626, 1.774], [7.646, 11.042, 8.391], [7.488, 2.943, 2.673], [4.661, 7.159, 4.565], [4.08, 3.518, 3.513], [7.069, 8.861, 6.094], [2.785, 0.098, 2.995], [8.152, 4.211, 6.26], [9.839, 3.898, 10.94], [5.036, 10.176, 10.466], [10.21, 9.917, 0.416], [0.554, 3.75, 5.437], [1.267, 6.82, 0.478], [4.194, 1.218, 7.85], [4.977, 6.022, 9.946], [2.617, 4.162, 8.411], [5.021, 4.729, 6.657], [1.114, 6.992, 4.344], [3.135, 9.59, 5.875], [10.296, 0.67, 3.296], [6.93, 2.171, 10.491], [10.246, 1.083, 6.671]]}}, "structure_relaxed_by_dft": {"cubic_cell_side_angstrom": 11.044, "positions_angstrom": {"Ni": [[9.225, 9.437, 3.254], [6.744, 8.378, 8.782], [6.735, 8.393, 3.397], [7.243, 4.494, 8.907], [9.701, 5.491, 4.076], [2.684, 2.501, 1.464], [1.34, 10.761, 7.289], [3.233, 2.862, 5.995], [8.741, 7.082, 7.362], [2.452, 6.912, 8.797], [9.766, 1.392, 9.887], [10.422, 7.581, 2.408], [8.714, 5.649, 1.733], [0.383, 9.849, 4.861], [1.61, 4.64, 3.013], [2.97, 8.521, 2.906], [5.99, 0.168, 6.216], [9.782, 4.995, 8.361], [3.169, 9.646, 8.447], [5.138, 1.55, 1.528], [4.988, 9.941, 3.955], [7.391, 10.756, 4.24], [0.922, 5.774, 7.333], [5.852, 2.578, 5.292], [0.228, 1.875, 0.954], [2.072, 9.76, 0.753], [4.015, 0.916, 4.983], [10.352, 3.457, 2.774], [3.093, 4.904, 0.579], [0.939, 9.127, 9.635], [2.713, 5.14, 5.45], [3.953, 2.658, 10.437], [8.298, 8.158, 1.379], [9.279, 8.898, 9.065], [10.786, 7.007, 9.24], [4.729, 7.583, 7.424], [7.971, 1.39, 5.718], [6.794, 2.328, 7.638], [9.628, 7.906, 5.112], [6.224, 7.831, 0.229], [1.523, 1.11, 5.094], [0.188, 3.102, 8.46], [7.102, 4.608, 0.308], [0.885, 5.133, 9.875], [7.323, 6.439, 5.061], [3.9, 7.415, 0.831]], "P": [[7.728, 9.306, 10.57], [2.949, 8.446, 10.213], [5.094, 8.833, 2.024], [5.269, 9.8, 7.836], [3.137, 6.163, 2.52], [5.226, 3.394, 8.829], [8.43, 7.148, 3.324], [9.083, 1.44, 1.005], [2.778, 6.979, 6.597], [5.123, 3.724, 1.039], [1.277, 2.376, 3.123], [1.668, 1.938, 7.24], [10.838, 5.441, 2.064], [10.509, 10.631, 8.793], [3.414, 0.634, 0.508], [6.243, 4.641, 4.405], [6.734, 6.419, 7.779], [9.18, 10.158, 5.426], [10.197, 6.017, 6.149], [9.352, 2.786, 4.631], [0.792, 9.228, 2.66], [8.852, 2.882, 8.55], [1.543, 3.33, 10.792], [5.7, 1.046, 3.633]], "Zr": [[1.608, 0.881, 9.743], [0.222, 8.447, 7.198], [5.97, 5.989, 2.1], [8.389, 6.632, 10.153], [7.202, 10.664, 1.746], [7.744, 10.977, 8.296], [7.496, 2.976, 2.708], [4.583, 7.107, 4.492], [3.981, 3.585, 3.556], [6.965, 8.788, 6.043], [2.653, 0.131, 2.958], [8.172, 4.237, 6.296], [9.811, 3.934, 10.976], [5.01, 9.999, 10.531], [10.229, 10.0, 0.468], [0.607, 3.729, 5.477], [1.167, 7.058, 0.529], [4.234, 1.211, 7.771], [5.033, 5.958, 9.905], [2.656, 4.075, 8.438], [5.019, 4.788, 6.666], [1.179, 7.01, 4.357], [3.143, 9.585, 5.835], [10.209, 0.746, 3.359], [6.937, 2.22, 10.535], [10.251, 1.208, 6.742]]}}, "run_times": ["tight r²SCAN relaxation in our DFT code, 6 runs (96 to 104 atoms): 24 to 50 s each on 16 vCPUs (AMD EPYC).", "r²SCAN relaxations in our DFT code at a strain of each sign, 21 runs (96 to 104 atoms): 43 to 140 s each on 16 vCPUs (AMD EPYC, Intel Xeon)."]}